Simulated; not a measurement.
{"formula": "K3TlF4", "space_group": "I4/mmm", "property": "refractive index and optical absorption", "method": {"name": "r²SCAN with spin–orbit coupling, by independent particles, with the shift that would give HSE06's gap without the coupling, and without excitons, local fields or phonons", "program": "dft", "known_error": "In our tests it missed 15 measured gaps of compounds of Tl, Pb or Bi by 0.4 eV on average, mostly too low, and eight refractive indices were 4% too high."}, "notes": ["Each transition is smeared by 0.1 eV, which limits how well an onset is placed.", "In our tests on five halides of Tl or Pb, HSE06's gap with the coupling was 0.4 to 1.0 eV narrower than the measured one.", "The remaining notes are on the crystal's structure and ground state.", "Without spin–orbit coupling, the gap in r²SCAN of a halide of Tl or Pb is typically about 10% too narrow.", "With spin–orbit coupling a gap in r²SCAN is usually too narrow, so it needn't be nearer the real one than the gap without."], "values": {"refractive_index_at_long_wavelengths": 1.6, "electronic_permittivity": 2.57, "refractive_index_at_589_nm": 1.63, "refractive_index_at_589_nm_by_polarisation": {"across c": 1.64, "along c": 1.61}, "birefringence_at_long_wavelengths": 0.021, "birefringence_at_589_nm": 0.027, "abbe_number": 28, "onset_of_direct_absorption_at_1_per_μm_eV": 4.64, "onset_above_band_gap_eV": 0.01, "onset_of_direct_absorption_at_10_per_μm_eV": 4.79, "direct_absorption_at_589_nm_per_μm": 0, "efficiency_of_an_ideal_solar_cell_0.5_μm_thick_by_direct_absorption_percent": 0.0}, "structure": {"cell": {"a": 5.39, "c": 10.782}, "sites": [["K", "2a", 0, 0, 0], ["K", "4d", 0, 0.5, 0.25], ["Tl", "2b", 0, 0, 0.5], ["F", "4c", 0, 0.5, 0], ["F", "4e", 0, 0, 0.2429]], "relaxed_in": "r²SCAN", "starting_structure": "a calculated one from the Alexandria database"}, "ground_state": {"method": "r²SCAN", "program": "dft", "energy_above_hull_meV_per_atom": 15, "magnetic_order": "none"}, "notes_on_the_results": {"notes": ["Every transition is moved up by 0.73 eV, which without the coupling would make the least direct gap 5.38 eV, as in HSE06. The coupling narrows r²SCAN's least direct gap by 0.74 eV, to 3.91 eV, which the shift makes 4.64 eV. It narrows r²SCAN's band gap by 0.51 eV, and the same change turns the 5.15 eV in HSE06 into 4.64 eV.", "All polarisations reach 1 per μm together, at 4.64 eV.", "Up to 12 eV, the mean ε₂, smoothed by 0.1 eV, has 5 peaks, of which the lowest in energy and the most prominent are 2.1 at 5.6 eV, 2.4 at 6.6 eV, 1.8 at 8.5 eV and 2.3 at 11.3 eV.", "Without the coupling, by the same functional and shift, absorption would reach 1 per μm at 5.38 eV, which is 0.23 eV above its band gap of 5.15 eV; the spread between polarisations would be 0.20 eV; the index at 589 nm would be 1.62; the Abbe number would be 31.8; a film's efficiency would be 0.0%."]}, "run_times": {"this_property": ["r²SCAN single point (8 atoms, 75 k-points): 5 s on 4 vCPUs (Intel Xeon).", "HSE06 single point with band energies (8 atoms, 32 k-points, bands at 3 k-points): 8 s on 16 vCPUs (Intel Xeon).", "r²SCAN+SOC single point with band energies (8 atoms, 75 k-points, with a search for the band edges over many further k-points): 9 s on 16 vCPUs (Intel Xeon).", "r²SCAN+SOC single point with independent-particle optics (8 atoms, 147 k-points, 18,375-point k-mesh for the optics, 130 bands): 11 min on 16 vCPUs (Intel Xeon).", "r²SCAN single point with independent-particle optics (8 atoms, 147 k-points, 18,375-point k-mesh for the optics, 65 bands): 79 s on 16 vCPUs (Intel Xeon).", "r²SCAN single point with independent-particle optics (8 atoms, 147 k-points, 65 bands, k·p interpolation between the k-points): 25 s on 4 vCPUs (Intel Xeon).", "Together these used 3.4 vCPU-hours."]}}